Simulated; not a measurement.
{"formula": "PuSe", "space_group": "R-3m", "property": "band gap", "method": {"name": "HSE06, without phonons or spin–orbit coupling", "program": "dft", "known_error": "In our tests HSE06 left no gap in two magnets that are measured to have one of about 1 eV or more."}, "notes": ["The calculation keeps the crystal's symmetry, so it could miss a gap that needs orbitals or charges to order, or atoms to pair.", "The remaining notes are on the crystal's structure and ground state.", "A partly filled 5f shell has several states in r²SCAN, and a calculation can end in one that is up to 0.1 eV per atom above the lowest, with another gap and another ranking of the magnetic orders. In our tests, r²SCAN's volumes for metals with moments on plutonium ran from 6% too small to 10% too large. An order of the 5f electrons can distort a crystal far more here than it really does: in our tests it strained a cubic one by 3.5%.", "The ground state's moments on plutonium are the spins alone, without the orbital moments that spin–orbit coupling brings. The real moments on plutonium, and their order, may be quite different, and in many such metals they vanish.", "DFT can miss strong correlation in the 5f bands of plutonium, so the real states at the Fermi level may be quite different.", "r²SCAN can give a metal moments that are too large, or that the real one lacks, and can choose the wrong order."], "caution": "Some of these results are doubtful; see the notes after them.", "structure": {"cell": {"a": 4.072, "c": 10.668}, "sites": [["Pu", "3a", 0, 0, 0], ["Se", "3b", 0, 0, 0.5]], "relaxed_in": "r²SCAN", "starting_structure": "a measured one from the Crystallography Open Database"}, "values": {"band_gap_eV": 0.0}, "ground_state": {"method": "r²SCAN", "program": "dft", "energy_above_hull_meV_per_atom": 0, "band_gap_eV": 0.0, "band_gap_with_spin_orbit_eV": 0.0, "magnetic_order": "antiferromagnetic"}, "notes_on_the_results": {"notes": ["HSE06's state is the lower of two that were found with the d or f orbitals filled differently, by 21 meV per atom.", "The remaining notes are on the crystal's structure and ground state.", "Its volume ends 6% larger than in the measured structure from which it began, which is beyond the usual error.", "The crystal's relaxation began in space group Fm-3m with 2 atoms in the primitive cell, and didn't keep that symmetry."]}, "run_times": {"this_property": ["HSE06 single point with band energies, 2 runs (4 atoms, 196 k-points, bands at 5 k-points, spin-polarised): 2.6 to 11 min each on 16 vCPUs (AMD EPYC).", "PBEsol+U single point, 3 runs (4 atoms, 36 k-points, spin-polarised): 3 to 6 s each on 4 vCPUs (AMD EPYC), summing to 13 s.", "PBEsol+U search for the lowest filling of the orbitals (4 atoms, 36 k-points, spin-polarised, light settings): 51 s on 4 vCPUs (AMD EPYC).", "HSE06 single point with band energies, with its SCF unconverged, 4 runs (4 atoms, 196 k-points, bands at 5 k-points, spin-polarised): 45 s to 1.7 min each on 16 vCPUs (AMD EPYC), summing to 5.0 min.", "Together these used 5.0 vCPU-hours."]}}